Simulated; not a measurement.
{"formula": "Fe2CoZnC", "space_group": "C2/m", "property": "orbital make-up of the electronic states", "method": {"name": "r²SCAN, with Löwdin's projections of the states", "program": "our DFT code", "known_error": "In our tests on 61 crystals, our DFT code and VASP agreed within 0.05 eV on a centre and 1 point on a share nine times in ten, but another choice of orbitals often changes a share by 10 to 60% of itself, and typically moves a centre by 0.1 eV, or by 0.3 for an early metal's d and 0.7 for a metal's p."}, "notes": ["Our DFT code projects the states on free atoms' orbitals, made orthogonal by Löwdin's method, and our own script averages over energy, so counts and shares are approximate.", "A shell's centre is the mean energy of the middle 80% of its filled states, over all its element's atoms, and its marks are the means around their 10% and 90% points. Its count includes its share of the bonds, so a formally empty shell has one too.", "In our tests against measurement (in arXiv:1505.05245 and arXiv:2007.11150), r²SCAN put the d states of Zn and Cd 1.6 to 3.2 eV too high.", "Energies are from the Fermi level, and states are counted down to −12 eV, or −17 for Zn 3d and C 2p. A shell may have gaps between its marks, so its centre is a mean and needn't be a level. Weight in a distant band can pull a mark far out, and the centre too.", "Densities of states are of both spins, and are converged to about 5%, except beside narrow peaks and in dips. Those at the Fermi level are averaged over about 0.1 eV, so beside a steep edge they take in its tail.", "The rest of the states lies in shells that aren't named, such as most elements' outer s, or in no orbital, as between the atoms. Most metals' empty p shells aren't projected on, so their neighbours' counts and shares take in part of that weight.", "The remaining notes are on the crystal's structure and ground state.", "r²SCAN puts the magnetic metals Cr, Fe and Co too low in energy beside many of their compounds, so one that has been made can seem unstable, most of all where that element is among its competing phases.", "r²SCAN can give a metal moments that are too large, or that the real one lacks, and can choose the wrong order."], "caution": "The crystal's structure or ground state is in some doubt; see the notes after the results.", "structure": {"cell": {"a": 5.537, "b": 5.27, "c": 3.776, "beta": 91.98}, "sites": [["Fe", "4e", 0.25, 0.25, 0], ["Co", "2c", 0, 0, 0.5], ["Zn", "2d", 0, 0.5, 0.5], ["C", "2a", 0, 0, 0]], "relaxed_in": "r²SCAN", "starting_structure": "a calculated one from the Alexandria database"}, "values": {"filled_shells": {"Fe 3d": {"electrons_per_atom": 6.7, "centre_eV": -2.82, "lower_mark_eV": -5.5, "upper_mark_eV": -0.7}, "Co 3d": {"electrons_per_atom": 7.7, "centre_eV": -2.48, "lower_mark_eV": -5.1, "upper_mark_eV": -0.7}, "Zn 3d": {"electrons_per_atom": 10.0, "centre_eV": -7.3, "lower_mark_eV": -7.6, "upper_mark_eV": -6.8}, "C 2p": {"electrons_per_atom": 3.6, "centre_eV": -5.48, "lower_mark_eV": -7.7, "upper_mark_eV": -2.3}}, "states_at_the_fermi_level_per_eV_per_atom": 0.37, "mean_states_per_eV_per_atom_in_ranges_from_the_fermi_level": {"−1.5 to 0 eV": 0.83, "−0.3 to 0 eV": 0.55, "0 to 0.3 eV": 0.62, "0 to 1.5 eV": 0.61}, "shares_at_the_fermi_level_percent": {"Fe 3d": 53, "Co 3d": 35, "C 2p": 4, "the rest": 9}, "states_at_the_fermi_level_per_eV_per_atom_of_its_element": {"Fe 3d": 0.49, "Co 3d": 0.64, "Zn 3d": 0.009, "C 2p": 0.066}}, "ground_state": {"method": "r²SCAN", "program": "our DFT code", "energy_above_hull_meV_per_atom": 219, "magnetic_order": "antiferromagnetic"}, "notes_on_the_results": {"notes": ["Within 1.5 eV of the Fermi level the density of states, per eV and atom and averaged over about 0.1 eV, is highest (1.21) at −1.45 eV. It stays above half of that from −1.68 to −0.18 eV, which reaches beyond those 1.5 eV. Within 1.5 eV of the Fermi level it is lowest (0.35) at −0.05 eV.", "The remaining notes are on the crystal's structure and ground state.", "The crystal's relaxation began in space group P4/mmm with 5 atoms in the primitive cell, and didn't keep that symmetry.", "Against the structure on which the magnetic orders were first compared, the lowest one's relaxation strains the crystal by up to 3.7%."]}, "run_times": {"this_property": ["Our DFT code, r²SCAN single point with density of states (10 atoms, 8×8×8 k-mesh, 15×15×15 k-mesh for the density of states, spin-polarised): 69 s on 16 vCPUs (AMD EPYC)."]}}